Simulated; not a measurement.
{"formula": "Ba2V2Te2O11", "space_group": "P2_1/m", "property": "the band gap in LAK, TASK, mTASK or HLE17, semilocal stand-ins for a hybrid", "method": {"name": "a meta-GGA made for gaps, starting from the crystal as relaxed in r²SCAN", "program": "VASP 6.6.1", "settings": {"functional": "HLE17"}, "run_in": "HLE17", "in_general": "Each meta-GGA is self-consistent on the ground state's structure and magnetic order, without spin–orbit coupling. Against measured gaps, our mean signed errors for s–p semiconductors and for insulators over 4.5 eV were: TASK +0.1 and −0.5 eV, mTASK +0.4 and +0.5, LAK −0.2 and −2.4, HLE17 −0.3 and −1.7, and r²SCAN −0.6 and −2.5. All were low for oxides with empty d shells, and TASK averaged −0.7 in oxides and fluorides. VASP gives the levels, and our own scripts find the band edges. Any check in GPAW calls Libxc through a wrapper of our own for LAK and HLE17, and makes some of its PAW files afresh.", "caveats": ["HLE17's authors scaled its exchange and correlation empirically, partly to match semiconductors' measured band gaps, and this crystal may have been among those used."]}, "structure": {"cell": {"a": 7.525, "b": 7.684, "c": 9.629, "beta": 93.81}, "sites": [["Ba", "2e", 0.1313, 0.25, 0.3556], ["Ba", "2e", 0.8662, 0.25, 0.9275], ["V", "2e", 0.3887, 0.25, 0.0754], ["V", "2e", 0.6854, 0.25, 0.5131], ["Te", "4f", 0.289, 0.0359, 0.7382], ["O", "2e", 0.1959, 0.25, 0.6464], ["O", "2e", 0.3385, 0.25, 0.8896], ["O", "2e", 0.4846, 0.25, 0.4346], ["O", "2e", 0.6145, 0.25, 0.1175], ["O", "2e", 0.6787, 0.25, 0.6832], ["O", "4f", 0.082, 0.5195, 0.8195], ["O", "4f", 0.1949, 0.5676, 0.5507], ["O", "4f", 0.2957, 0.0751, 0.1422]], "relaxed_in": "r²SCAN", "starting_structure": "a measured one from the Crystallography Open Database"}, "values": {"band_gap_in_HLE17_in_eV": 3.34, "excess_of_the_least_direct_gap_over_the_band_gap_in_HLE17_in_eV": 0}, "notes_on_the_results": {"notes": ["Band gap in HLE17, by VASP, on the structure that r²SCAN gave: 3.34 eV, direct, at the zone-boundary point k = (0.5, 0, −0.5). Here k is in the reciprocal axes of the conventional cell.", "Band gap in r²SCAN itself, by our DFT code in the ground state: 3.55 eV, indirect, from the zone-boundary point k = (0.5, 0, 0) to the zone-boundary point k = (0.5, 0, −0.5)."]}, "run_times": {"this_calculation": ["VASP, HLE17 ground state and band-edge search (34 atoms, 3×3×3 k-mesh): 51 min on 16 vCPUs (AMD EPYC)."]}}